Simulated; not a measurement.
{"title": "A matched pair for the selective deposition of Ru: Ru(tmm)(CO)₃, with no inhibitor, on Ru(0001) and on fluorinated HfO₂", "precursor": "Ru(tmm)(CO)₃ [tricarbonyl(trimethylenemethane)ruthenium]", "co-reactant": "H₂ [hydrogen]", "series": ["Selective deposition: each precursor, with no inhibitor, on two surfaces. The first is bare Ru(0001), and the second is amorphous HfO₂ with 6.7 F per nm²", "Selective deposition: Ru(tmm)(CO)₃ [tricarbonyl(trimethylenemethane)ruthenium], with no inhibitor, on two surfaces. The first is bare Ru(0001), and the second is each member in turn"], "method": "Plane-wave PAW DFT, on periodic slabs. Learned potentials quenched any glass and proposed the poses and paths, and r²SCAN+rVV10 refined the lowest, so it gives the structures, bond lengths and charges. The other functionals' energies are single points on those structures, with hybrids only where the slab has a gap. A lower pose or path may exist, and only a few sorts of first reaction were searched.", "known_errors": "Such calculations failed our test of whether they predict a measured selectivity. A kinetic rule, which we fixed beforehand, turned their energies into a call of growth on one surface, on the other, or with no selectivity. It was right for 22 of 50 published cases (44%), where always saying “no selectivity” is right for 25. Of the 25 selective cases it got 6 and had 3 backwards, and it called 9 of the other 25 selective. Where all the functionals agreed it was right for 19 of 38. On 24 further cases it got 11, as does that same guess. This tests the slabs, the energies and that rule together, and says nothing of any one energy's accuracy. The simpler comparisons of rates that are given here weren't tested themselves, and neither they nor the methods' agreement should be read as a forecast of whether or where a film grows. Each surface is one small, ideal patch, which is taken to stay as it is. A rate is that of the most reactive site that was found, however scarce, so a face with few such sites can seem as reactive as one with many. Steps, grain boundaries, dirt, later reactions, the precursor's decomposition in the gas and the growth of nuclei are left out, so a ratio of first steps' rates isn't a film's selectivity. This method's transition states missed our check against measurements: r²SCAN+rVV10 put 18 of 19, mostly of small molecules on silicon and metals, lower against the gas than experiments do, and was off by 0.38 eV on average (76% of their mean size, or 3.7 decades in a rate at 250 °C), and rev-vdW-DF2 by 0.30 eV (59%). A second check judged r²SCAN+rVV10's mean errors by pass marks that we fixed beforehand. Its measurements are mostly of small molecules, and its desorptions mostly of weakly bound ones, near 200 K. The 55 free-energy barriers to desorption from metals were 22% off, mostly too high, which passes, but is no better than guessing one value for all (rev-vdW-DF2 was 30% off, mostly too low, and misses). Without Au and Ag r²SCAN+rVV10's error is 32%, which would miss. The 31 on bare oxides and graphite were 18% off, which passes (rev-vdW-DF2 was 29% off, and misses). The 20 prefactors of desorption were 1.5 decades off, mostly too high, which only just passes, but is no better than guessing one value for all. The 16 free-energy barriers to a first reaction on metals were 26% off, mostly too low, which misses (rev-vdW-DF2 was 26% off, mostly too low, and misses). The 14 free-energy barriers to a layer's decomposition on metals were 51% off, mostly too high, which misses, and is no better than guessing one value for all (rev-vdW-DF2 was 50% off, and misses). The worst was four times too high, in a perfect layer that left its fragments no free site, and 3 more layers gave no value. The 10 chances that a precursor reacts at a collision were 4.2 decades off, too high in 8, which misses, and is no better than guessing one value for all (rev-vdW-DF2 was 4.0 decades off, too high in 8, and misses). About half of those references are our estimates from the dose that saturates a face, whereas the calculation is for its best site. The 12 chances that H₂ or CH₄ reacts at a collision with a metal were 1.6 decades off, too high in 12, which passes (rev-vdW-DF2 was 1.0 decades off, too high in 10, and passes). The 43 full layers' densities were 27% off, which misses. On metals the outcome was right for 42 of 43 molecules that react on heating, and 18 of 27 that leave whole, which misses. Another 5 of its slowest cases hadn't ended. No rate was checked for a precursor of Mo, Ru or Hf, on a native oxide, or for any precursor on a layer. The fluorinated HfO₂ slab isn't in its lowest form. The values here count from the slab as it was prepared, unless they say otherwise.", "definitions": "Energies are electronic ones, in eV, with no zero-point term. A binding energy, a top and a reaction energy count from the surface and the molecule apart, and are negative where they lie lower. A reaction's top is its highest saddle, or what stands in for one, and its products may lie higher still. Its barrier is that top above the whole molecule's bound state, as it's given. No barrier was searched between that state and the gas or a path's start, so the desorption barrier is taken as the binding's size. A reaction's values are those of the site where its path was followed, and its product may lie lower at another. A table of the fastest reaction's rates takes each method's own fastest at each temperature. A star marks what is bound to the surface, and ·H a molecule or ligand that has taken up a hydrogen.", "rates": {"about": "Rates are by transition-state theory, from each named method's energies on r²SCAN+rVV10's structures, with a value for each temperature. The spread is the range of the methods' logarithms. rev-vdW-DF2 and optB88-vdW are close kin, so their agreement shows little. Gases are ideal, with their translation, rigid rotation, symmetry number and spin. Calculated vibrations are r²SCAN+rVV10's harmonic ones, of the whole molecule and of the surface's light atoms that it engages. A small imaginary one counts as real, and any under 50 cm⁻¹ is raised to that. Estimated vibrations come from a rule of ours, which turns a gas's rigid motions into soft vibrations and is fitted to calculated ones, so their prefactors are only typical ones. On 919 calculated states, most of them outside that fit, it misses the free energy's thermal part by 12% on average (about 13-fold in a rate at 280 °C), and by far more with bulky ligands, so it's shifted to match a like calculated state where there is one. Every site is taken to cover 0.2 nm², to match the calculated one, to ignore its neighbours and to trap each molecule that strikes it while it's empty. Desorption follows from that by detailed balance. “At once” marks a constant over kT/h, about 10¹³ s⁻¹, where this theory fails and no spread is given. A reaction's rate is how fast an unreacted site is converted for good, if that were its only reaction. A product can fall back until its by-product leaves, or until a further step uses it up, which is assumed to take a second. Only the time that a site spends unreacted is counted, so a rate can exceed that step's. An H atom that splits off an arriving molecule on a metal is assumed not to return. The rate includes the wait for a molecule, so it can't exceed the collisions, and methods that all reach that limit may still differ on the barrier. Tunnelling, other conformers and a weakly bound molecule's free gliding are left out, so the spread isn't the whole error. These are single steps on an ideal face, and not rates of growth.", "celsius": [150, 250, 350], "pressures_Pa": {"precursor": 10, "co-reactant": 100}}, "surfaces": {"Ru(0001)": {"is": "bare Ru(0001)", "work_function_eV": {"r²SCAN+rVV10": 5.15}}, "fluorinated HfO₂": {"is": "amorphous HfO₂ with 6.7 F per nm²", "note": "This is one patch of 1.2 nm² of one glass, whose sites differ from each other and from other patches'.", "slab's_band_edges_from_the_vacuum_eV": {"r²SCAN+rVV10": {"highest_filled": -7.09, "lowest_empty": -2.74}, "HSE06-D3(BJ)": {"highest_filled": -7.78, "lowest_empty": -2.33}}}}, "precursor_on_the_clean_surfaces": {"Ru(0001)": {"cell": "1.01 nm², 64 atoms before the gas, 3×3 k-points and 540 eV", "doubts": ["Some of these results are doubtful; see the notes after them."], "whole_molecule": {"held_by": "10 bonds between its C and the face's Ru, 3 bonds between its Ru and the face's Ru and 1 bond between its O and the face's Ru", "shortest_distances_Å": {"its C to the face's Ru": 2.0, "its Ru to the face's Ru": 2.66, "its O to the face's Ru": 2.19}, "its_most_stretched_bond": "Ru–C, by 61%", "bader_charge_of_the_bound_molecule_e": -1.39, "binding_energy_eV": {"r²SCAN+rVV10": -4.17, "rev-vdW-DF2": -3.54, "optB88-vdW": -3.2, "spread": "0.97 eV (23%)"}, "vibrations": "calculated", "desorption": {"log10_prefactor_per_second_at_250_C": 18.9, "log10_rate_constant_per_second": {"r²SCAN+rVV10": [-32.3, -22.5, -15.8], "rev-vdW-DF2": [-24.7, -16.3, -10.7], "optB88-vdW": [-20.7, -13.1, -8.0], "spread": [11.6, 9.4, 7.8]}}}, "fastest_reaction_by_r²SCAN+rVV10_at_250_C": {"equation": "Ru(tmm)(CO)₃ → C₇H₅O₃Ru* + H*, by C–H scission", "doubts": ["Its top is the highest structure on the lowest way through all that DFT's search calculated, and may be no true saddle.", "Some of these results are doubtful; see the notes after them."], "sort": "scission of one of its C–H bonds", "lengths_at_its_top_Å": {"C–H, parting": 1.57}, "bader_charge_of_the_gas's_atoms_at_its_end_e": -1.74, "barrier_eV": {"r²SCAN+rVV10": 0.26, "rev-vdW-DF2": 0.26, "optB88-vdW": 0.31, "spread": "0.05 eV (19%)"}, "top_eV": {"r²SCAN+rVV10": -3.91, "rev-vdW-DF2": -3.27, "optB88-vdW": -2.89, "spread": "1.02 eV (26%)"}, "reaction_energy_eV": {"r²SCAN+rVV10": -4.55, "rev-vdW-DF2": -3.88, "optB88-vdW": -3.49, "spread": "1.06 eV (23%)"}, "vibrations": "calculated", "log10_prefactor_per_second_at_250_C": 13.1, "notes_on_the_results": {"doubts": ["An approximate top stands in for its transition state, so its rate is rough."]}}, "log10_rate_of_the_fastest_reaction_per_site_per_second": {"r²SCAN+rVV10": [4.2, 4.2, 4.1], "rev-vdW-DF2": [4.2, 4.2, 4.1], "optB88-vdW": [4.2, 4.2, 4.1], "spread": [0.0, 0.0, 0.0]}, "other_reactions": [{"equation": "Ru(tmm)(CO)₃ → Ru(tmm)(CO)₂* + CO*", "doubts": ["Some of these results are doubtful; see the notes after them."], "r²SCAN+rVV10": {"top_eV": -3.94, "reaction_energy_eV": -4.26}, "notes_on_the_results": {"doubts": ["At 250 °C its product mostly falls back.", "Its top has no imaginary vibration among the atoms that were moved, so it's very flat, or needs more of the face to move.", "Its reaction energy is that of a lower form of the product, to which no way was calculated."]}}], "notes_on_the_results": {"doubts": ["The bound molecule has a bond far longer than in the gas (Ru–C, by 61%), so it's only loosely called whole. Its binding, and the barriers that count from it, are those of a molecule that has already opened or partly come apart."]}}, "fluorinated HfO₂": {"cell": "1.19 nm², 97 atoms before the gas, 1×1 k-points and 570 eV", "whole_molecule": {"held_by": "1 bond between its O and the face's Hf", "shortest_distances_Å": {"its O to the face's Hf": 2.44}, "bader_charge_of_the_bound_molecule_e": 0.04, "binding_energy_eV": {"r²SCAN+rVV10": -1.08, "rev-vdW-DF2": -0.8, "optB88-vdW": -1.08, "HSE06-D3(BJ)": -1.14, "ωB97M-V": -1.09, "spread": "0.34 eV (31%)"}, "vibrations": "calculated", "desorption": {"log10_prefactor_per_second_at_250_C": 17.7, "log10_rate_constant_per_second": {"r²SCAN+rVV10": [6.1, 8.4, 9.8], "rev-vdW-DF2": [9.4, 11.0, 12.1], "optB88-vdW": [6.1, 8.3, 9.8], "HSE06-D3(BJ)": [5.4, 7.8, 9.3], "ωB97M-V": [6.0, 8.2, 9.7], "spread": [4.0, 3.2, 2.8]}}}, "fastest_reaction_by_r²SCAN+rVV10_at_250_C": {"equation": "Ru(tmm)(CO)₃ → Ru(tmm)(CO)₂* + CO", "sort": "loss of its CO to the gas", "lengths_at_its_top_Å": {"Ru–C, parting": 2.64, "Ru–F, forming": 2.66}, "barrier_eV": {"r²SCAN+rVV10": 1.71, "rev-vdW-DF2": 1.7, "optB88-vdW": 1.65, "HSE06-D3(BJ)": 1.92, "ωB97M-V": 1.84, "spread": "0.27 eV (16%)"}, "top_eV": {"r²SCAN+rVV10": 0.63, "rev-vdW-DF2": 0.9, "optB88-vdW": 0.57, "HSE06-D3(BJ)": 0.78, "ωB97M-V": 0.75, "spread": "0.33 eV (52%)"}, "reaction_energy_with_the_by_product_in_the_gas_eV": {"r²SCAN+rVV10": 0.81, "rev-vdW-DF2": 1.03, "optB88-vdW": 0.77, "HSE06-D3(BJ)": 0.75, "ωB97M-V": 0.66, "spread": "0.37 eV (46%)"}, "desorption_barrier_of_the_by_product_eV": {"r²SCAN+rVV10": 0.27, "rev-vdW-DF2": 0.16, "optB88-vdW": 0.24, "HSE06-D3(BJ)": 0.1, "ωB97M-V": 0.16, "spread": "0.17 eV (63%)"}, "vibrations": "calculated", "log10_prefactor_per_second_at_250_C": 12.8}, "log10_rate_of_the_fastest_reaction_per_site_per_second": {"r²SCAN+rVV10": [-9.3, -7.7, -6.6], "rev-vdW-DF2": [-12.5, -10.3, -8.8], "optB88-vdW": [-8.6, -7.2, -6.2], "HSE06-D3(BJ)": [-11.1, -9.2, -7.8], "ωB97M-V": [-10.7, -8.9, -7.6], "spread": [3.9, 3.1, 2.6]}}}, "co_reactant_on_the_clean_surface": {"Ru(0001)": {"cell": "1.01 nm², 64 atoms before the gas, 3×3 k-points and 510 eV", "doubts": ["Some of these results are doubtful; see the notes after them."], "whole_molecule": {"held_by": "2 bonds between its H and the face's Ru", "shortest_distances_Å": {"its H to the face's Ru": 1.7}, "its_most_stretched_bond": "H–H, by 28%", "bader_charge_of_the_bound_molecule_e": -0.07, "binding_energy_eV": {"r²SCAN+rVV10": -0.68, "rev-vdW-DF2": -0.51, "optB88-vdW": -0.43, "spread": "0.25 eV (37%)"}, "vibrations": "calculated", "desorption": {"log10_prefactor_per_second_at_250_C": 14.7, "log10_rate_constant_per_second": {"r²SCAN+rVV10": [7.1, 8.5, 9.5], "rev-vdW-DF2": [9.1, 10.2, 10.9], "optB88-vdW": [10.1, 11.0, 11.6], "spread": [3.0, 2.5, 2.1]}}}, "fastest_reaction_by_r²SCAN+rVV10_at_250_C": {"equation": "H₂ → H* + H*", "doubts": ["Some of these results are doubtful; see the notes after them."], "sort": "scission of its H–H bond", "lengths_at_its_top_Å": {"H–H, parting": 1.17}, "bader_charge_of_the_gas's_atoms_at_its_end_e": -0.56, "barrier_eV": {"r²SCAN+rVV10": 0.02, "rev-vdW-DF2": 0.03, "optB88-vdW": 0.04, "spread": "0.02 eV"}, "top_eV": {"r²SCAN+rVV10": -0.66, "rev-vdW-DF2": -0.48, "optB88-vdW": -0.38, "spread": "0.28 eV (42%)"}, "reaction_energy_eV": {"r²SCAN+rVV10": -1.38, "rev-vdW-DF2": -1.17, "optB88-vdW": -1.04, "spread": "0.34 eV (25%)"}, "vibrations": "calculated", "notes_on_the_results": {"doubts": ["By r²SCAN+rVV10 at 250 °C its H could return within a second, so its rate holds only if that H is carried off."]}}, "log10_rate_of_the_fastest_reaction_per_site_per_second": {"r²SCAN+rVV10": [6.3, 6.2, 6.2], "rev-vdW-DF2": [6.3, 6.2, 6.2], "optB88-vdW": [6.3, 6.2, 6.2], "spread": [0.0, 0.0, 0.0]}, "notes_on_the_results": {"doubts": ["The bound molecule has a bond far longer than in the gas (H–H, by 28%), so it's only loosely called whole."]}}}, "comparison": {"about": "These are calculated steps on ideal slabs, and no forecast of whether or where a film grows, even where the methods agree. A rule that we built on such steps called 22 of 50 published cases of selective deposition rightly (44%), where always saying “no selectivity” gets 25. What follows comes from the same states as the rates above. The precursor's uptake is how often an empty site gains it for at least a second. Where the bound molecule stays that long, every collision is assumed to count, less any that a calculated saddle before that state turns back. Otherwise it's the collisions times the chance of its likeliest reaction that leaves its central atom there. It has a range where a product can fall back or carry that atom off, or where the whole molecule, if it ignored its neighbours, would fill most sites but leaves within a second, as the further step that uses that state up takes a second or no time. Where r²SCAN+rVV10 has a by-product leave within that second, its calculated exit is the further step, and gives no range.", "log10_of_the_precursor's_uptake_on_Ru(0001)_over_that_on_fluorinated HfO₂": {"r²SCAN+rVV10": [13.5, 11.9, 10.8], "rev-vdW-DF2": [16.7, 14.5, 12.9], "optB88-vdW": [12.9, 11.3, 10.3], "spread": [3.8, 3.2, 2.6]}, "at_250_C": "By r²SCAN+rVV10, on Ru(0001) the precursor binds by 4.2 eV and stays, and is assumed to be taken up at every collision, which is an upper limit, as any barrier on its way in is left out. On Ru(0001) its bound state already has a bond far longer than in the gas, and so is partly reacted. On fluorinated HfO₂ the precursor is taken up by reacting (Ru(tmm)(CO)₃ → Ru(tmm)(CO)₂* + CO), at about 10^-8 s⁻¹. Its calculated uptake is at least tenfold faster on Ru(0001) by all 3 methods."}}